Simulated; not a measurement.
{"material": "amorphous P₀.₇Si₀.₃O₂.₀₁N₀.₂₂ on GaN", "family": "amorphous insulators on GaN and silicon carbide", "design": {"channel": "GaN", "host": "P", "guest": "Si", "share": 0.3, "nitrogen": 0.1}, "what": "one periodic stack of amorphous P₀.₇Si₀.₃O₂.₀₁N₀.₂₂ and GaN(0001), with two interfaces", "formula": "Ga120H18N130O81P26Si11", "method": "Quenched from the melt with the learned potential PET-MAD, and partly relaxed in r²SCAN with the channel's inner planes held. The barriers use this stack's line-up, HSE06 edges for the channel, and dielectric-dependent PBE0 edges for the vibrating glass. The channel is two mirrored halves, whose backs are capped with hydrogen and face each other across a gap.", "check_against_measurements": {"summary": "Barriers for holes were compared with 18 photoemission values from three groups, mostly of simple oxides on GaN. A change of insulator within one group's values was 0.63 eV off, against 1.03 eV for predicting no change, but among the metal oxides alone it was hardly better than predicting no change. Barriers for electrons failed the same check (1.6 eV off, no better than no change), and oxynitrides, the interface's own dipole and the other properties are unchecked.", "properties": {"barrier for holes": {"bar": "missed, with an error in a change of 0.63 eV, where 0.5 was allowed and predicting no change gives 1.03", "least_change_taken_as_resolved": "0.65 eV"}}, "failed": {"barrier for electrons": "an error in a change of 1.63 eV, against a bar of 0.50 and 1.60 for predicting no change"}}, "known_limit": "Against 12 measured cases on GaN and SiC, ten of this method's conduction edges were within about 0.8 eV, as often high as low. MgO's was about 3 eV too low, and that of an oxide of Al and Ti 1.5 eV too high. So a change in the barrier for electrons between insulators was no better than predicting none.", "caveats": ["By our own rule, a cell is partly crystallised if its cations' strongest Bragg peak is over half a perfect crystal's. Glassy ones have 0.15 to 0.4 of it, and some lie between.", "The hybrid's gaps of these glasses can miss those of real films by about 2 eV either way. Silica's is 9.9 eV against a measured 8.9 (Afanas'ev and Stesmans, 2000), and MgO's barriers on GaN are 2.3 eV for holes and 0.1 for electrons, against a measured 1.2 and 2.8 (Supardan and colleagues, 2019)."], "quench_ps": 13.8, "partly_crystallised": false, "strongest_bragg_peak_of_the_cations": 0.276, "barriers_ev": {"electrons": null, "holes": null}, "r2scan_gap_at_one_k_point_ev": 0.081, "largest_force_left_ev_angstrom": 0.074, "structure_from_learned_potential": {"lattice_angstrom": [[9.567, 5.524, 0.0], [-9.567, 5.524, 0.0], [0.0, 0.0, 49.382]], "sites_fractional": [["Ga", 0.9995, 0.499, 0.5688], ["Ga", 0.1637, 0.8328, 0.5698], ["Ga", 1.0, 0.9976, 0.5692], ["Ga", 0.1705, 0.3359, 0.5695], ["Ga", 0.3307, 0.6614, 0.5683], ["Ga", 0.3363, 0.1695, 0.5684], ["Ga", 0.5012, 0.4993, 0.5643], ["Ga", 0.664, 0.8363, 0.567], ["Ga", 0.4908, 0.9935, 0.5664], ["Ga", 0.6671, 0.3341, 0.5674], ["Ga", 0.8324, 0.6661, 0.5671], ["Ga", 0.8407, 0.1665, 0.5683], ["N", 0.1662, 0.6676, 0.5565], ["N", 0.3289, 0.9994, 0.5553], ["N", 0.1666, 0.1669, 0.5565], ["N", 0.3338, 0.4987, 0.5543], ["N", 0.4951, 0.8291, 0.5544], ["N", 0.5011, 0.3308, 0.5535], ["N", 0.6683, 0.6724, 0.5545], ["N", 0.8346, 0.9985, 0.5553], ["N", 0.667, 0.163, 0.5576], ["N", 0.8347, 0.4996, 0.5547], ["N", 0.9986, 0.8314, 0.5552], ["N", 0.0032, 0.3339, 0.5554], ["Ga", 0.1664, 0.6671, 0.5163], ["Ga", 0.3318, 0.9997, 0.5156], ["Ga", 0.1666, 0.1671, 0.5163], ["Ga", 0.3326, 0.4996, 0.5151], ["Ga", 0.499, 0.8319, 0.5151], ["Ga", 0.4999, 0.3323, 0.5147], ["Ga", 0.6676, 0.6681, 0.515], ["Ga", 0.8341, 0.9998, 0.5156], ["Ga", 0.6673, 0.1665, 0.516], ["Ga", 0.8341, 0.5002, 0.5154], ["Ga", 0.0001, 0.8332, 0.5158], ["Ga", 0.0011, 0.3338, 0.5159], ["N", 0.0, 0.5, 0.5026], ["N", 0.1667, 0.8333, 0.5026], ["N", 0.0, 0.0, 0.5026], ["N", 0.1667, 0.3333, 0.5026], ["N", 0.3333, 0.6667, 0.5026], ["N", 0.3333, 0.1667, 0.5026], ["N", 0.5, 0.5, 0.5026], ["N", 0.6667, 0.8333, 0.5026], ["N", 0.5, 0.0, 0.5026], ["N", 0.6667, 0.3333, 0.5026], ["N", 0.8333, 0.6667, 0.5026], ["N", 0.8333, 0.1667, 0.5026], ["Ga", 0.0, 0.5, 0.463], ["Ga", 0.1667, 0.8333, 0.463], ["Ga", 0.0, 0.0, 0.463], ["Ga", 0.1667, 0.3333, 0.463], ["Ga", 0.3333, 0.6667, 0.463], ["Ga", 0.3333, 0.1667, 0.463], ["Ga", 0.5, 0.5, 0.463], ["Ga", 0.6667, 0.8333, 0.463], ["Ga", 0.5, 0.0, 0.463], ["Ga", 0.6667, 0.3333, 0.463], ["Ga", 0.8333, 0.6667, 0.463], ["Ga", 0.8333, 0.1667, 0.463], ["N", 0.1667, 0.6667, 0.45], ["N", 0.3333, 1.0, 0.45], ["N", 0.1667, 0.1667, 0.45], ["N", 0.3333, 0.5, 0.45], ["N", 0.5, 0.8333, 0.45], ["N", 0.5, 0.3333, 0.45], ["N", 0.6667, 0.6667, 0.45], ["N", 0.8333, 1.0, 0.45], ["N", 0.6667, 0.1667, 0.45], ["N", 0.8333, 0.5, 0.45], ["N", 0.0, 0.8333, 0.45], ["N", 1.0, 0.3333, 0.45], ["Ga", 0.1667, 0.6667, 0.4104], ["Ga", 0.3333, 1.0, 0.4104], ["Ga", 0.1667, 0.1667, 0.4104], ["Ga", 0.3333, 0.5, 0.4104], ["Ga", 0.5, 0.8333, 0.4104], ["Ga", 0.5, 0.3333, 0.4104], ["Ga", 0.6667, 0.6667, 0.4104], ["Ga", 0.8333, 1.0, 0.4104], ["Ga", 0.6667, 0.1667, 0.4104], ["Ga", 0.8333, 0.5, 0.4104], ["Ga", 0.0, 0.8333, 0.4104], ["Ga", 1.0, 0.3333, 0.4104], ["N", 0.0, 0.5, 0.3974], ["N", 0.1667, 0.8333, 0.3974], ["N", 0.0, 0.0, 0.3974], ["N", 0.1667, 0.3333, 0.3974], ["N", 0.3333, 0.6667, 0.3974], ["N", 0.3333, 0.1667, 0.3974], ["N", 0.5, 0.5, 0.3974], ["N", 0.6667, 0.8333, 0.3974], ["N", 0.5, 0.0, 0.3974], ["N", 0.6667, 0.3333, 0.3974], ["N", 0.8333, 0.6667, 0.3974], ["N", 0.8333, 0.1667, 0.3974], ["Ga", 0.0, 0.5, 0.3578], ["Ga", 0.1667, 0.8333, 0.3578], ["Ga", 0.0, 0.0, 0.3578], ["Ga", 0.1667, 0.3333, 0.3578], ["Ga", 0.3333, 0.6667, 0.3578], ["Ga", 0.3333, 0.1667, 0.3578], ["Ga", 0.5, 0.5, 0.3578], ["Ga", 0.6667, 0.8333, 0.3578], ["Ga", 0.5, 0.0, 0.3578], ["Ga", 0.6667, 0.3333, 0.3578], ["Ga", 0.8333, 0.6667, 0.3578], ["Ga", 0.8333, 0.1667, 0.3578], ["N", 0.1667, 0.6667, 0.3448], ["N", 0.3333, 1.0, 0.3448], ["N", 0.1667, 0.1667, 0.3448], ["N", 0.3333, 0.5, 0.3448], ["N", 0.5, 0.8333, 0.3448], ["N", 0.5, 0.3333, 0.3448], ["N", 0.6667, 0.6667, 0.3448], ["N", 0.8333, 1.0, 0.3448], ["N", 0.6667, 0.1667, 0.3448], ["N", 0.8333, 0.5, 0.3448], ["N", 0.0, 0.8333, 0.3448], ["N", 1.0, 0.3333, 0.3448], ["H", 0.3333, 1.0, 0.3242], ["H", 0.1667, 0.1667, 0.3242], ["H", 0.3333, 0.5, 0.3242], ["H", 0.5, 0.8333, 0.3242], ["H", 0.6667, 0.6667, 0.3242], ["H", 0.6667, 0.1667, 0.3242], ["H", 0.8333, 0.5, 0.3242], ["H", 0.0, 0.8333, 0.3242], ["H", 1.0, 0.3333, 0.3242], ["Ga", 0.0108, 0.5016, 0.0], ["Ga", 0.1655, 0.8279, 0.0006], ["Ga", 0.9987, 0.9927, 0.0018], ["Ga", 0.1663, 0.3244, 0.0049], ["Ga", 0.339, 0.6661, 0.0022], ["Ga", 0.3369, 0.1681, 0.9984], ["Ga", 0.4999, 0.4924, 0.0048], ["Ga", 0.6674, 0.8297, 0.0024], ["Ga", 0.4968, 0.9901, 0.9976], ["Ga", 0.6786, 0.3325, 0.0007], ["Ga", 0.8332, 0.6615, 0.0013], ["Ga", 0.8332, 0.1526, 0.9984], ["N", 0.1746, 0.667, 0.0146], ["N", 0.3339, 0.9999, 0.0111], ["N", 0.167, 0.1591, 0.0136], ["N", 0.3326, 0.4929, 0.0131], ["N", 0.504, 0.8343, 0.0145], ["N", 0.5082, 0.3295, 0.0127], ["N", 0.6643, 0.6599, 0.0138], ["N", 0.835, 0.9954, 0.015], ["N", 0.6677, 0.1592, 0.0104], ["N", 0.8431, 0.4996, 0.0137], ["N", 0.9984, 0.8272, 0.0135], ["N", 0.9979, 0.3254, 0.0114], ["Ga", 0.1674, 0.6671, 0.0533], ["Ga", 0.3338, 0.9999, 0.0517], ["Ga", 0.1667, 0.1643, 0.0534], ["Ga", 0.3333, 0.5003, 0.0539], ["Ga", 0.501, 0.8348, 0.0533], ["Ga", 0.501, 0.3314, 0.0531], ["Ga", 0.6675, 0.6671, 0.0536], ["Ga", 0.8339, 0.0002, 0.0535], ["Ga", 0.6665, 0.1645, 0.0516], ["Ga", 0.835, 0.5003, 0.053], ["Ga", 1.0, 0.8325, 0.053], ["Ga", 0.9979, 0.3321, 0.0526], ["N", 0.0, 0.5, 0.0656], ["N", 0.1667, 0.8333, 0.0656], ["N", 0.0, 0.0, 0.0656], ["N", 0.1667, 0.3333, 0.0656], ["N", 0.3333, 0.6667, 0.0656], ["N", 0.3333, 0.1667, 0.0656], ["N", 0.5, 0.5, 0.0656], ["N", 0.6667, 0.8333, 0.0656], ["N", 0.5, 0.0, 0.0656], ["N", 0.6667, 0.3333, 0.0656], ["N", 0.8333, 0.6667, 0.0656], ["N", 0.8333, 0.1667, 0.0656], ["Ga", 0.0, 0.5, 0.1052], ["Ga", 0.1667, 0.8333, 0.1052], ["Ga", 0.0, 0.0, 0.1052], ["Ga", 0.1667, 0.3333, 0.1052], ["Ga", 0.3333, 0.6667, 0.1052], ["Ga", 0.3333, 0.1667, 0.1052], ["Ga", 0.5, 0.5, 0.1052], ["Ga", 0.6667, 0.8333, 0.1052], ["Ga", 0.5, 0.0, 0.1052], ["Ga", 0.6667, 0.3333, 0.1052], ["Ga", 0.8333, 0.6667, 0.1052], ["Ga", 0.8333, 0.1667, 0.1052], ["N", 0.1667, 0.6667, 0.1182], ["N", 0.3333, 1.0, 0.1182], ["N", 0.1667, 0.1667, 0.1182], ["N", 0.3333, 0.5, 0.1182], ["N", 0.5, 0.8333, 0.1182], ["N", 0.5, 0.3333, 0.1182], ["N", 0.6667, 0.6667, 0.1182], ["N", 0.8333, 1.0, 0.1182], ["N", 0.6667, 0.1667, 0.1182], ["N", 0.8333, 0.5, 0.1182], ["N", 0.0, 0.8333, 0.1182], ["N", 1.0, 0.3333, 0.1182], ["Ga", 0.1667, 0.6667, 0.1578], ["Ga", 0.3333, 1.0, 0.1578], ["Ga", 0.1667, 0.1667, 0.1578], ["Ga", 0.3333, 0.5, 0.1578], ["Ga", 0.5, 0.8333, 0.1578], ["Ga", 0.5, 0.3333, 0.1578], ["Ga", 0.6667, 0.6667, 0.1578], ["Ga", 0.8333, 1.0, 0.1578], ["Ga", 0.6667, 0.1667, 0.1578], ["Ga", 0.8333, 0.5, 0.1578], ["Ga", 0.0, 0.8333, 0.1578], ["Ga", 1.0, 0.3333, 0.1578], ["N", 0.0, 0.5, 0.1707], ["N", 0.1667, 0.8333, 0.1707], ["N", 0.0, 0.0, 0.1707], ["N", 0.1667, 0.3333, 0.1707], ["N", 0.3333, 0.6667, 0.1707], ["N", 0.3333, 0.1667, 0.1707], ["N", 0.5, 0.5, 0.1707], ["N", 0.6667, 0.8333, 0.1707], ["N", 0.5, 0.0, 0.1707], ["N", 0.6667, 0.3333, 0.1707], ["N", 0.8333, 0.6667, 0.1707], ["N", 0.8333, 0.1667, 0.1707], ["Ga", 0.0, 0.5, 0.2104], ["Ga", 0.1667, 0.8333, 0.2104], ["Ga", 0.0, 0.0, 0.2104], ["Ga", 0.1667, 0.3333, 0.2104], ["Ga", 0.3333, 0.6667, 0.2104], ["Ga", 0.3333, 0.1667, 0.2104], ["Ga", 0.5, 0.5, 0.2104], ["Ga", 0.6667, 0.8333, 0.2104], ["Ga", 0.5, 0.0, 0.2104], ["Ga", 0.6667, 0.3333, 0.2104], ["Ga", 0.8333, 0.6667, 0.2104], ["Ga", 0.8333, 0.1667, 0.2104], ["N", 0.1667, 0.6667, 0.2233], ["N", 0.3333, 1.0, 0.2233], ["N", 0.1667, 0.1667, 0.2233], ["N", 0.3333, 0.5, 0.2233], ["N", 0.5, 0.8333, 0.2233], ["N", 0.5, 0.3333, 0.2233], ["N", 0.6667, 0.6667, 0.2233], ["N", 0.8333, 1.0, 0.2233], ["N", 0.6667, 0.1667, 0.2233], ["N", 0.8333, 0.5, 0.2233], ["N", 0.0, 0.8333, 0.2233], ["N", 1.0, 0.3333, 0.2233], ["H", 0.3333, 1.0, 0.244], ["H", 0.1667, 0.1667, 0.244], ["H", 0.3333, 0.5, 0.244], ["H", 0.5, 0.8333, 0.244], ["H", 0.6667, 0.6667, 0.244], ["H", 0.6667, 0.1667, 0.244], ["H", 0.8333, 0.5, 0.244], ["H", 0.0, 0.8333, 0.244], ["H", 1.0, 0.3333, 0.244], ["Si", 0.4216, 0.874, 0.8449], ["O", 0.3153, 0.9136, 0.7169], ["O", 0.5373, 0.5026, 0.6006], ["P", 0.9156, 0.6434, 0.9074], ["O", 0.6768, 0.7552, 0.7191], ["O", 0.7993, 0.6376, 0.6048], ["N", 0.1994, 0.8211, 0.8003], ["O", 0.6447, 0.8756, 0.6045], ["O", 0.9137, 0.954, 0.8752], ["Si", 0.677, 0.6783, 0.6915], ["O", 0.2716, 0.8535, 0.8521], ["O", 0.7795, 0.3776, 0.7365], ["Si", 0.4917, 0.1309, 0.7685], ["P", 0.3909, 0.0802, 0.7106], ["Si", 0.4833, 0.4632, 0.657], ["P", 0.3347, 0.8326, 0.7894], ["O", 0.696, 0.7284, 0.8886], ["N", 0.894, 0.3039, 0.6469], ["O", 0.0881, 0.2139, 0.7902], ["P", 0.7678, 0.2106, 0.9042], ["P", 0.9586, 0.8243, 0.6788], ["O", 0.5335, 0.7999, 0.9234], ["Si", 0.0744, 0.9101, 0.6236], ["N", 0.7051, 0.2719, 0.8842], ["O", 0.2737, 0.4236, 0.8682], ["O", 0.7709, 0.512, 0.9199], ["O", 0.6557, 0.1878, 0.772], ["O", 0.9976, 0.3637, 0.8113], ["O", 0.3221, 0.6303, 0.6053], ["O", 0.8362, 0.0983, 0.9621], ["O", 0.6649, 0.9606, 0.6952], ["O", 0.9738, 0.8121, 0.6479], ["O", 0.1507, 0.4912, 0.6419], ["P", 0.4081, 0.2699, 0.9425], ["O", 0.7, 0.0353, 0.8963], ["O", 0.4419, 0.7346, 0.7118], ["O", 0.4193, 0.9633, 0.7714], ["O", 0.9119, 0.2702, 0.9129], ["O", 0.6752, 0.3737, 0.6045], ["P", 0.321, 0.1775, 0.6336], ["O", 0.7651, 0.2771, 0.831], ["N", 0.4456, 0.1504, 0.9512], ["O", 0.736, 0.3775, 0.9642], ["O", 0.4591, 0.9935, 0.9082], ["O", 0.956, 0.9485, 0.6882], ["O", 0.326, 0.7104, 0.773], ["O", 0.543, 0.8889, 0.6488], ["P", 0.8814, 0.3972, 0.8145], ["O", 0.8289, 0.4194, 0.7874], ["Si", 0.3904, 0.2105, 0.8216], ["P", 0.8484, 0.8558, 0.8973], ["O", 0.4765, 0.1321, 0.6865], ["P", 0.7994, 0.3101, 0.7599], ["N", 0.3884, 0.5218, 0.6447], ["O", 0.8282, 0.94, 0.9228], ["O", 0.3548, 0.2734, 0.916], ["O", 0.4239, 0.5446, 0.7773], ["O", 0.1963, 0.0446, 0.6445], ["Si", 0.6376, 0.2159, 0.8537], ["O", 0.0275, 0.6246, 0.9217], ["O", 0.7163, 0.8373, 0.9667], ["N", 0.3746, 0.1934, 0.6056], ["O", 0.1313, 0.7903, 0.9649], ["Si", 0.6332, 0.6195, 0.8626], ["O", 0.458, 0.1585, 0.7376], ["O", 0.6239, 0.9157, 0.7471], ["P", 0.5806, 0.826, 0.7233], ["O", 0.6784, 0.7818, 0.6659], ["O", 0.0831, 0.8491, 0.7432], ["P", 0.9938, 0.464, 0.6364], ["O", 0.148, 0.8424, 0.6067], ["P", 0.8304, 0.1683, 0.6313], ["P", 0.5123, 0.0679, 0.9376], ["N", 0.4805, 0.9415, 0.9591], ["O", 0.826, 0.6836, 0.6873], ["O", 0.448, 0.8597, 0.8135], ["O", 0.5065, 0.6111, 0.8438], ["O", 0.6669, 0.1052, 0.6229], ["O", 0.0804, 0.5267, 0.9657], ["O", 0.9323, 0.5351, 0.8302], ["P", 0.4352, 0.7828, 0.9448], ["O", 0.445, 0.9315, 0.604], ["O", 0.0272, 0.8069, 0.8404], ["O", 0.7877, 0.6254, 0.9645], ["O", 0.4353, 0.1988, 0.7908], ["O", 0.2823, 0.7217, 0.9338], ["O", 0.4641, 0.8139, 0.874], ["P", 0.0415, 0.3094, 0.7813], ["O", 0.1616, 0.4583, 0.7715], ["O", 0.9732, 0.5655, 0.6516], ["O", 0.0039, 0.979, 0.606], ["O", 0.7597, 0.634, 0.8441], ["P", 0.5695, 0.9418, 0.6183], ["O", 0.635, 0.4936, 0.6433], ["Si", 0.1868, 0.8914, 0.8287], ["O", 0.671, 0.1674, 0.9327], ["P", 0.6766, 0.9192, 0.667], ["O", 0.4181, 0.6824, 0.9683], ["O", 0.0876, 0.815, 0.6915], ["O", 0.5246, 0.4575, 0.8721], ["P", 0.3967, 0.4497, 0.8531], ["O", 0.98, 0.9823, 0.9643], ["O", 0.9165, 0.598, 0.8782], ["P", 0.1614, 0.898, 0.7183], ["Si", 0.13, 0.6661, 0.9479], ["O", 0.2367, 0.0644, 0.7107], ["O", 0.2116, 0.3648, 0.6065], ["O", 0.9854, 0.4672, 0.605], ["P", 0.6653, 0.5024, 0.6126], ["O", 0.2553, 0.0616, 0.8298], ["N", 0.911, 0.2638, 0.7628], ["O", 0.3836, 0.282, 0.6567], ["O", 0.5463, 0.5236, 0.687], ["P", 0.2742, 0.5017, 0.6242], ["P", 0.3082, 0.563, 0.7868], ["P", 0.8409, 0.9655, 0.9537], ["O", 0.3242, 0.27, 0.9684], ["P", 0.5497, 0.9654, 0.8855], ["O", 0.892, 0.1554, 0.6046], ["P", 0.7145, 0.4866, 0.9495], ["Si", 0.9117, 0.6505, 0.8468], ["N", 0.5512, 0.0362, 0.8569], ["O", 0.2796, 0.5685, 0.8161], ["O", 0.5224, 0.2453, 0.8411], ["O", 0.8053, 0.038, 0.6513], ["O", 0.3731, 0.3462, 0.829], ["O", 0.5541, 0.4316, 0.949], ["N", 0.9252, 0.7844, 0.9124]]}, "structure_after_r2scan": {"lattice_angstrom": [[9.567, 5.524, 0.0], [-9.567, 5.524, 0.0], [0.0, 0.0, 49.382]], "sites_fractional": [["Ga", 0.9971, 0.4989, 0.5683], ["Ga", 0.1615, 0.8328, 0.5703], ["Ga", 0.9983, 0.9978, 0.5697], ["Ga", 0.1678, 0.3374, 0.5692], ["Ga", 0.3305, 0.6629, 0.568], ["Ga", 0.3334, 0.1703, 0.5686], ["Ga", 0.4993, 0.5, 0.5642], ["Ga", 0.6622, 0.8373, 0.567], ["Ga", 0.49, 0.9954, 0.5662], ["Ga", 0.6657, 0.3359, 0.5678], ["Ga", 0.8301, 0.6666, 0.5676], ["Ga", 0.8399, 0.1677, 0.5682], ["N", 0.1647, 0.6679, 0.5564], ["N", 0.3269, 0.9999, 0.5554], ["N", 0.164, 0.1678, 0.5565], ["N", 0.3322, 0.4994, 0.554], ["N", 0.4939, 0.8309, 0.5541], ["N", 0.4995, 0.3313, 0.5535], ["N", 0.6668, 0.6736, 0.5543], ["N", 0.8334, 0.999, 0.5552], ["N", 0.6663, 0.1652, 0.5574], ["N", 0.8326, 0.5008, 0.5546], ["N", 0.9967, 0.8314, 0.5553], ["N", 0.0013, 0.3343, 0.5548], ["Ga", 0.1662, 0.6673, 0.5164], ["Ga", 0.3313, 0.9998, 0.5158], ["Ga", 0.1661, 0.1671, 0.5166], ["Ga", 0.3323, 0.4996, 0.5151], ["Ga", 0.4989, 0.8321, 0.5151], ["Ga", 0.4997, 0.3322, 0.5149], ["Ga", 0.6677, 0.6685, 0.5152], ["Ga", 0.8341, 0.9998, 0.5158], ["Ga", 0.6673, 0.167, 0.5163], ["Ga", 0.8337, 0.5005, 0.5156], ["Ga", 0.9998, 0.8332, 0.5161], ["Ga", 0.0009, 0.3338, 0.5158], ["N", 0.0, 0.5, 0.5026], ["N", 0.1667, 0.8333, 0.5026], ["N", 0.0, 0.0, 0.5026], ["N", 0.1667, 0.3333, 0.5026], ["N", 0.3333, 0.6667, 0.5026], ["N", 0.3333, 0.1667, 0.5026], ["N", 0.5, 0.5, 0.5026], ["N", 0.6667, 0.8333, 0.5026], ["N", 0.5, 0.0, 0.5026], ["N", 0.6667, 0.3333, 0.5026], ["N", 0.8333, 0.6667, 0.5026], ["N", 0.8333, 0.1667, 0.5026], ["Ga", 0.0, 0.5, 0.463], ["Ga", 0.1667, 0.8333, 0.463], ["Ga", 0.0, 0.0, 0.463], ["Ga", 0.1667, 0.3333, 0.463], ["Ga", 0.3333, 0.6667, 0.463], ["Ga", 0.3333, 0.1667, 0.463], ["Ga", 0.5, 0.5, 0.463], ["Ga", 0.6667, 0.8333, 0.463], ["Ga", 0.5, 0.0, 0.463], ["Ga", 0.6667, 0.3333, 0.463], ["Ga", 0.8333, 0.6667, 0.463], ["Ga", 0.8333, 0.1667, 0.463], ["N", 0.1667, 0.6667, 0.45], ["N", 0.3333, 1.0, 0.45], ["N", 0.1667, 0.1667, 0.45], ["N", 0.3333, 0.5, 0.45], ["N", 0.5, 0.8333, 0.45], ["N", 0.5, 0.3333, 0.45], ["N", 0.6667, 0.6667, 0.45], ["N", 0.8333, 1.0, 0.45], ["N", 0.6667, 0.1667, 0.45], ["N", 0.8333, 0.5, 0.45], ["N", 0.0, 0.8333, 0.45], ["N", 1.0, 0.3333, 0.45], ["Ga", 0.1667, 0.6667, 0.4104], ["Ga", 0.3333, 1.0, 0.4104], ["Ga", 0.1667, 0.1667, 0.4104], ["Ga", 0.3333, 0.5, 0.4104], ["Ga", 0.5, 0.8333, 0.4104], ["Ga", 0.5, 0.3333, 0.4104], ["Ga", 0.6667, 0.6667, 0.4104], ["Ga", 0.8333, 1.0, 0.4104], ["Ga", 0.6667, 0.1667, 0.4104], ["Ga", 0.8333, 0.5, 0.4104], ["Ga", 0.0, 0.8333, 0.4104], ["Ga", 1.0, 0.3333, 0.4104], ["N", 0.0, 0.5, 0.3974], ["N", 0.1667, 0.8333, 0.3974], ["N", 0.0, 0.0, 0.3974], ["N", 0.1667, 0.3333, 0.3974], ["N", 0.3333, 0.6667, 0.3974], ["N", 0.3333, 0.1667, 0.3974], ["N", 0.5, 0.5, 0.3974], ["N", 0.6667, 0.8333, 0.3974], ["N", 0.5, 0.0, 0.3974], ["N", 0.6667, 0.3333, 0.3974], ["N", 0.8333, 0.6667, 0.3974], ["N", 0.8333, 0.1667, 0.3974], ["Ga", 0.0, 0.5, 0.3578], ["Ga", 0.1667, 0.8333, 0.3578], ["Ga", 0.0, 0.0, 0.3578], ["Ga", 0.1667, 0.3333, 0.3578], ["Ga", 0.3333, 0.6667, 0.3578], ["Ga", 0.3333, 0.1667, 0.3578], ["Ga", 0.5, 0.5, 0.3578], ["Ga", 0.6667, 0.8333, 0.3578], ["Ga", 0.5, 0.0, 0.3578], ["Ga", 0.6667, 0.3333, 0.3578], ["Ga", 0.8333, 0.6667, 0.3578], ["Ga", 0.8333, 0.1667, 0.3578], ["N", 0.1667, 0.6667, 0.3448], ["N", 0.3333, 1.0, 0.3448], ["N", 0.1667, 0.1667, 0.3448], ["N", 0.3333, 0.5, 0.3448], ["N", 0.5, 0.8333, 0.3448], ["N", 0.5, 0.3333, 0.3448], ["N", 0.6667, 0.6667, 0.3448], ["N", 0.8333, 1.0, 0.3448], ["N", 0.6667, 0.1667, 0.3448], ["N", 0.8333, 0.5, 0.3448], ["N", 0.0, 0.8333, 0.3448], ["N", 1.0, 0.3333, 0.3448], ["H", 0.3333, 1.0, 0.3242], ["H", 0.1667, 0.1667, 0.3242], ["H", 0.3333, 0.5, 0.3242], ["H", 0.5, 0.8333, 0.3242], ["H", 0.6667, 0.6667, 0.3242], ["H", 0.6667, 0.1667, 0.3242], ["H", 0.8333, 0.5, 0.3242], ["H", 0.0, 0.8333, 0.3242], ["H", 1.0, 0.3333, 0.3242], ["Ga", 0.0091, 0.5034, 0.9992], ["Ga", 0.163, 0.8303, 0.0011], ["Ga", 0.9964, 0.9972, 0.0002], ["Ga", 0.1782, 0.3291, 0.999], ["Ga", 0.3378, 0.6699, 0.0021], ["Ga", 0.3383, 0.1601, 0.9985], ["Ga", 0.5023, 0.498, 0.0009], ["Ga", 0.6689, 0.8334, 0.0025], ["Ga", 0.4956, 0.9931, 0.9989], ["Ga", 0.6753, 0.3393, 0.0008], ["Ga", 0.836, 0.668, 0.0029], ["Ga", 0.8339, 0.1619, 0.9994], ["N", 0.1718, 0.6682, 0.0142], ["N", 0.3325, 0.9966, 0.0132], ["N", 0.1702, 0.1605, 0.0119], ["N", 0.3366, 0.4996, 0.0124], ["N", 0.5046, 0.8369, 0.0142], ["N", 0.5022, 0.3312, 0.0124], ["N", 0.6642, 0.6634, 0.014], ["N", 0.8351, 0.0007, 0.015], ["N", 0.6662, 0.1661, 0.0108], ["N", 0.8424, 0.5025, 0.0139], ["N", 0.9986, 0.835, 0.0141], ["N", 0.0068, 0.3309, 0.0102], ["Ga", 0.167, 0.667, 0.0531], ["Ga", 0.3332, 0.9997, 0.0525], ["Ga", 0.167, 0.1652, 0.0521], ["Ga", 0.3336, 0.4999, 0.0527], ["Ga", 0.5008, 0.8347, 0.0532], ["Ga", 0.4999, 0.3325, 0.0525], ["Ga", 0.6659, 0.6663, 0.0534], ["Ga", 0.834, 0.0004, 0.0534], ["Ga", 0.6663, 0.1659, 0.0519], ["Ga", 0.8352, 0.5004, 0.0531], ["Ga", 0.0001, 0.8343, 0.0532], ["Ga", 0.001, 0.3331, 0.0516], ["N", 0.0, 0.5, 0.0656], ["N", 0.1667, 0.8333, 0.0656], ["N", 0.0, 0.0, 0.0656], ["N", 0.1667, 0.3333, 0.0656], ["N", 0.3333, 0.6667, 0.0656], ["N", 0.3333, 0.1667, 0.0656], ["N", 0.5, 0.5, 0.0656], ["N", 0.6667, 0.8333, 0.0656], ["N", 0.5, 0.0, 0.0656], ["N", 0.6667, 0.3333, 0.0656], ["N", 0.8333, 0.6667, 0.0656], ["N", 0.8333, 0.1667, 0.0656], ["Ga", 0.0, 0.5, 0.1052], ["Ga", 0.1667, 0.8333, 0.1052], ["Ga", 0.0, 0.0, 0.1052], ["Ga", 0.1667, 0.3333, 0.1052], ["Ga", 0.3333, 0.6667, 0.1052], ["Ga", 0.3333, 0.1667, 0.1052], ["Ga", 0.5, 0.5, 0.1052], ["Ga", 0.6667, 0.8333, 0.1052], ["Ga", 0.5, 0.0, 0.1052], ["Ga", 0.6667, 0.3333, 0.1052], ["Ga", 0.8333, 0.6667, 0.1052], ["Ga", 0.8333, 0.1667, 0.1052], ["N", 0.1667, 0.6667, 0.1182], ["N", 0.3333, 1.0, 0.1182], ["N", 0.1667, 0.1667, 0.1182], ["N", 0.3333, 0.5, 0.1182], ["N", 0.5, 0.8333, 0.1182], ["N", 0.5, 0.3333, 0.1182], ["N", 0.6667, 0.6667, 0.1182], ["N", 0.8333, 1.0, 0.1182], ["N", 0.6667, 0.1667, 0.1182], ["N", 0.8333, 0.5, 0.1182], ["N", 0.0, 0.8333, 0.1182], ["N", 1.0, 0.3333, 0.1182], ["Ga", 0.1667, 0.6667, 0.1578], ["Ga", 0.3333, 1.0, 0.1578], ["Ga", 0.1667, 0.1667, 0.1578], ["Ga", 0.3333, 0.5, 0.1578], ["Ga", 0.5, 0.8333, 0.1578], ["Ga", 0.5, 0.3333, 0.1578], ["Ga", 0.6667, 0.6667, 0.1578], ["Ga", 0.8333, 1.0, 0.1578], ["Ga", 0.6667, 0.1667, 0.1578], ["Ga", 0.8333, 0.5, 0.1578], ["Ga", 0.0, 0.8333, 0.1578], ["Ga", 1.0, 0.3333, 0.1578], ["N", 0.0, 0.5, 0.1707], ["N", 0.1667, 0.8333, 0.1707], ["N", 0.0, 0.0, 0.1707], ["N", 0.1667, 0.3333, 0.1707], ["N", 0.3333, 0.6667, 0.1707], ["N", 0.3333, 0.1667, 0.1707], ["N", 0.5, 0.5, 0.1707], ["N", 0.6667, 0.8333, 0.1707], ["N", 0.5, 0.0, 0.1707], ["N", 0.6667, 0.3333, 0.1707], ["N", 0.8333, 0.6667, 0.1707], ["N", 0.8333, 0.1667, 0.1707], ["Ga", 0.0, 0.5, 0.2104], ["Ga", 0.1667, 0.8333, 0.2104], ["Ga", 0.0, 0.0, 0.2104], ["Ga", 0.1667, 0.3333, 0.2104], ["Ga", 0.3333, 0.6667, 0.2104], ["Ga", 0.3333, 0.1667, 0.2104], ["Ga", 0.5, 0.5, 0.2104], ["Ga", 0.6667, 0.8333, 0.2104], ["Ga", 0.5, 0.0, 0.2104], ["Ga", 0.6667, 0.3333, 0.2104], ["Ga", 0.8333, 0.6667, 0.2104], ["Ga", 0.8333, 0.1667, 0.2104], ["N", 0.1667, 0.6667, 0.2233], ["N", 0.3333, 1.0, 0.2233], ["N", 0.1667, 0.1667, 0.2233], ["N", 0.3333, 0.5, 0.2233], ["N", 0.5, 0.8333, 0.2233], ["N", 0.5, 0.3333, 0.2233], ["N", 0.6667, 0.6667, 0.2233], ["N", 0.8333, 1.0, 0.2233], ["N", 0.6667, 0.1667, 0.2233], ["N", 0.8333, 0.5, 0.2233], ["N", 0.0, 0.8333, 0.2233], ["N", 1.0, 0.3333, 0.2233], ["H", 0.3333, 1.0, 0.244], ["H", 0.1667, 0.1667, 0.244], ["H", 0.3333, 0.5, 0.244], ["H", 0.5, 0.8333, 0.244], ["H", 0.6667, 0.6667, 0.244], ["H", 0.6667, 0.1667, 0.244], ["H", 0.8333, 0.5, 0.244], ["H", 0.0, 0.8333, 0.244], ["H", 1.0, 0.3333, 0.244], ["Si", 0.3698, 0.9131, 0.849], ["O", 0.2781, 0.9374, 0.7248], ["O", 0.5319, 0.5078, 0.6003], ["P", 0.8762, 0.6698, 0.9084], ["O", 0.6485, 0.758, 0.7193], ["O", 0.7924, 0.6381, 0.6049], ["N", 0.1561, 0.8723, 0.8036], ["O", 0.6408, 0.8811, 0.6038], ["O", 0.903, 0.0008, 0.8763], ["Si", 0.6574, 0.6803, 0.6926], ["O", 0.2226, 0.8984, 0.8561], ["O", 0.7262, 0.4178, 0.739], ["Si", 0.4427, 0.1694, 0.7736], ["P", 0.3545, 0.1025, 0.7164], ["Si", 0.4711, 0.4606, 0.6577], ["P", 0.2876, 0.8724, 0.7938], ["O", 0.6729, 0.7787, 0.8868], ["N", 0.9052, 0.3021, 0.6467], ["O", 0.0428, 0.2522, 0.7885], ["P", 0.717, 0.2443, 0.9082], ["P", 0.9409, 0.8271, 0.6791], ["O", 0.5042, 0.8325, 0.9233], ["Si", 0.0688, 0.9042, 0.6246], ["N", 0.6561, 0.3065, 0.8882], ["O", 0.2357, 0.4794, 0.8716], ["O", 0.7274, 0.5428, 0.922], ["O", 0.608, 0.2305, 0.7752], ["O", 0.9366, 0.38, 0.8134], ["O", 0.3314, 0.6392, 0.6047], ["O", 0.8127, 0.1127, 0.963], ["O", 0.6635, 0.9731, 0.6945], ["O", 0.9658, 0.8074, 0.6488], ["O", 0.148, 0.5164, 0.6397], ["P", 0.3759, 0.3047, 0.9463], ["O", 0.6518, 0.0718, 0.9001], ["O", 0.4272, 0.7474, 0.7036], ["O", 0.3843, 0.0034, 0.7767], ["O", 0.8586, 0.3056, 0.9183], ["O", 0.6647, 0.3747, 0.6045], ["P", 0.3124, 0.1749, 0.6341], ["O", 0.711, 0.3218, 0.8343], ["N", 0.3891, 0.1694, 0.9585], ["O", 0.7173, 0.404, 0.9646], ["O", 0.4062, 0.0251, 0.9123], ["O", 0.9337, 0.9527, 0.6853], ["O", 0.2715, 0.7489, 0.7768], ["O", 0.54, 0.8985, 0.6481], ["P", 0.833, 0.4303, 0.8168], ["O", 0.7842, 0.4591, 0.7898], ["Si", 0.3375, 0.2499, 0.8265], ["P", 0.8265, 0.8954, 0.8967], ["O", 0.4549, 0.1487, 0.6945], ["P", 0.7492, 0.3514, 0.7622], ["N", 0.374, 0.5148, 0.6446], ["O", 0.8029, 0.9743, 0.9227], ["O", 0.3777, 0.3159, 0.9172], ["O", 0.3614, 0.5764, 0.7786], ["O", 0.1932, 0.0376, 0.6449], ["Si", 0.587, 0.2552, 0.8577], ["O", 0.9866, 0.6475, 0.9225], ["O", 0.6954, 0.8505, 0.9656], ["N", 0.3594, 0.1975, 0.6056], ["O", 0.1117, 0.8042, 0.9659], ["Si", 0.5955, 0.6593, 0.8631], ["O", 0.3999, 0.1896, 0.7431], ["O", 0.573, 0.9117, 0.7449], ["P", 0.5506, 0.8301, 0.7206], ["O", 0.6624, 0.7809, 0.6657], ["O", 0.0285, 0.8728, 0.7437], ["P", 0.9838, 0.4619, 0.6353], ["O", 0.1398, 0.8353, 0.607], ["P", 0.8338, 0.167, 0.6309], ["P", 0.4605, 0.0872, 0.942], ["N", 0.4372, 0.9563, 0.9608], ["O", 0.8084, 0.6881, 0.6883], ["O", 0.3943, 0.8878, 0.8183], ["O", 0.4682, 0.655, 0.8449], ["O", 0.6722, 0.1134, 0.6218], ["O", 0.0486, 0.5371, 0.9635], ["O", 0.9004, 0.573, 0.8314], ["P", 0.3989, 0.801, 0.9441], ["O", 0.4464, 0.943, 0.6036], ["O", 0.9767, 0.839, 0.8436], ["O", 0.7919, 0.6573, 0.9662], ["O", 0.3854, 0.2351, 0.796], ["O", 0.2487, 0.7396, 0.9319], ["O", 0.4129, 0.851, 0.8775], ["P", 0.9882, 0.3442, 0.7821], ["O", 0.1025, 0.4995, 0.774], ["O", 0.9441, 0.554, 0.6487], ["O", 0.0009, 0.9737, 0.6062], ["O", 0.7127, 0.653, 0.8446], ["P", 0.5697, 0.9502, 0.6181], ["O", 0.6238, 0.4955, 0.6435], ["Si", 0.1367, 0.9343, 0.8325], ["O", 0.6139, 0.1963, 0.937], ["P", 0.6711, 0.9235, 0.667], ["O", 0.3851, 0.6969, 0.9662], ["O", 0.0686, 0.8266, 0.6942], ["O", 0.482, 0.504, 0.8748], ["P", 0.355, 0.498, 0.8562], ["O", 0.9601, 0.9985, 0.9632], ["O", 0.868, 0.619, 0.8794], ["P", 0.1242, 0.9185, 0.7211], ["Si", 0.0971, 0.6792, 0.9471], ["O", 0.2001, 0.0807, 0.7109], ["O", 0.1964, 0.374, 0.6059], ["O", 0.967, 0.4529, 0.6037], ["P", 0.657, 0.5044, 0.613], ["O", 0.199, 0.1035, 0.8344], ["N", 0.8587, 0.3014, 0.7634], ["O", 0.3766, 0.2798, 0.6571], ["O", 0.5316, 0.5235, 0.6875], ["P", 0.2681, 0.5091, 0.6238], ["P", 0.2502, 0.598, 0.7896], ["P", 0.8196, 0.9831, 0.9536], ["O", 0.2803, 0.3233, 0.966], ["P", 0.5016, 0.0021, 0.8888], ["O", 0.8926, 0.1526, 0.6038], ["P", 0.6971, 0.5185, 0.9527], ["Si", 0.8681, 0.6794, 0.8482], ["N", 0.5042, 0.0745, 0.8604], ["O", 0.2223, 0.5997, 0.8189], ["O", 0.4674, 0.2814, 0.8464], ["O", 0.801, 0.0341, 0.65], ["O", 0.3244, 0.389, 0.8327], ["O", 0.5357, 0.4702, 0.959], ["N", 0.8928, 0.8142, 0.9121]]}, "definitions": "The barrier for holes is the channel's valence edge less the insulator's, and that for electrons is the insulator's conduction edge less the channel's. By our own rule, the glass's valence edge passes over one filled level for every 20 anions, which in oxides usually puts it 0.2 to 0.7 eV under the highest, and with nitrogen can put it further. Its conduction edge passes over up to as many empty levels that are spread over fewer than ten atoms.", "notes_on_the_results": {"why_null": "Most of this design's stacks have no gap, so charge can cross their interfaces and pin the line-up. The mean barriers are left null, as are those of each stack with no gap."}, "run_times": ["r²SCAN and HSE06 on the channel's crystal (4 atoms): 11 s on 16 vCPUs (Intel Xeon).", "melt, quench and vibrations of the glass with PET-MAD, 6 runs (110 atoms): 2,059 to 2,691 s each on 4 vCPUs (AMD EPYC).", "r²SCAN relaxation of the glass in the DFT code, with no result: 6,489 s on 16 vCPUs (Intel Xeon).", "r²SCAN relaxation of the glass in the DFT code, 5 runs (110 atoms): 301 to 938 s each on 16 vCPUs (Intel Xeon).", "levels of the glass in the DFT code, once with HSE06 and twice with dielectric-dependent PBE0, 5 runs (110 atoms): 314 to 472 s each on 16 vCPUs (Intel Xeon).", "melt and quench of the insulator on the channel with PET-MAD, 10 runs (296 atoms): 1,608 to 2,346 s each on 16 vCPUs (AMD EPYC).", "r²SCAN relaxation of the stack in the DFT code, 10 runs (386 atoms): 638 to 2,522 s each on 16 vCPUs (Intel Xeon)."]}